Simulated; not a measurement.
{"formula": "LiB(OH)4", "space_group": "Pbca", "property": "effective masses", "method": {"name": "r²SCAN without spin–orbit coupling or phonons, as the bare bands' conductivity masses, averaged over each edge's carriers at 300 K", "program": "The DFT code and BoltzTraP2 26.3.1", "known_error": "We have no test on bands as narrow as its holes', whose masses depend strongly on the functional, and whose real carriers often hop as small polarons, while in our tests the electrons' masses of 12 semiconductors were 8% off HSE06's."}, "notes": ["A carrier's mass is the harmonic mean over directions.", "The distance to the next band is the least at one k-point, among the states within 0.1 eV of the edge.", "A density-of-states mass gives the effective density of states at 300 K, and can lie under the conductivity mass where a band isn't parabolic.", "The remaining notes are on the crystal's structure and ground state.", "The gap in r²SCAN is typically 20 to 30% too narrow, by our tests."], "values": {"electron_mass_mₑ": 0.58, "electron_masses_by_direction_mₑ": {"along b": 0.57, "along a": 0.57, "along c": 0.61}, "electron_density_of_states_mass_mₑ": 0.57, "effective_density_of_conduction_states_at_300_K_per_cm3": 1.1e+19, "conduction_bottom_at": "Γ", "distance_to_the_next_conduction_band_eV": 1.3, "hole_mass_mₑ": 12, "hole_masses_by_direction_mₑ": {"along a": 8.2, "along c": 12, "along b": 29}, "hole_density_of_states_mass_mₑ": 11, "effective_density_of_valence_states_at_300_K_per_cm3": 8.9e+20, "valence_top_at": "Γ", "distance_to_the_next_valence_band_eV": 0.0}, "structure": {"cell": {"a": 7.851, "b": 8.479, "c": 9.143}, "sites": [["Li", "8c", 0.1295, 0.1259, 0.1982], ["H", "8c", -0.0128, 0.6141, 0.7551], ["H", "8c", 0.0797, 0.2157, 0.9264], ["H", "8c", 0.1048, 0.5343, 0.0871], ["H", "8c", 0.139, 0.6077, 0.4658], ["B", "8c", 0.1716, 0.6622, 0.9076], ["O", "8c", 0.0667, 0.6921, 0.429], ["O", "8c", 0.0738, 0.5578, 0.8123], ["O", "8c", 0.162, 0.2079, 0.8455], ["O", "8c", 0.2085, 0.5797, 0.0458]], "relaxed_in": "r²SCAN", "starting_structure": "a measured one from the Crystallography Open Database"}, "ground_state": {"method": "r²SCAN", "program": "dft", "energy_above_hull_meV_per_atom": 0, "magnetic_order": "none"}, "run_times": {"this_property": ["r²SCAN single point with band energies, 5 runs (80 atoms, 3×3×3 k-mesh): from 17 s (bands at 26 k-points) to 80 s (bands at 320 k-points) on 16 vCPUs (AMD EPYC), summing to 3.9 min.", "BoltzTraP2, band interpolation and Boltzmann transport (80 atoms, 11 bands, 239 irreducible k-points): 4 s on 4 vCPUs (AMD EPYC).", "Together these used 63 vCPU-minutes."]}}